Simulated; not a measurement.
{"formula": "Pd14PtBi", "space_group": "Amm2", "property": "Bader charges", "method": {"name": "r²SCAN, with Bader's analysis of the density", "program": "our DFT code", "known_error": "In our tests on over 100 crystals, our DFT code's and VASP's mean charges of an element differed by 0.01 e in the median, and by about 0.3 e at most, in perchlorates, where our DFT code's match a calculation with all the electrons."}, "notes": ["Sites are numbered by element in the order of the structure's list, and are given only where an element's atoms differ by 0.05 e or more.", "A Bader charge is not an oxidation state: in a salt it's usually smaller, and in an alloy it also counts how the atoms share the space.", "Our own script averages the atoms' charges, and gives any maximum of the density on a bond between two like atoms of a non-metal or metalloid to those atoms.", "Electrons between the atoms, as in an electride, count as an atom's unless the density has a maximum there.", "The values leave out spin–orbit coupling."], "caution": "The crystal's structure or ground state is in some doubt; see the notes after the results.", "structure": {"cell": {"a": 9.172, "b": 5.627, "c": 9.627}, "sites": [["Pd", "2a", 0, 0, 0], ["Pd", "2a", 0, 0, 0.4994], ["Pd", "4c", 0.2449, 0, 0.6672], ["Pd", "4c", 0.2484, 0, 0.1682], ["Pd", "4d", 0, 0.2494, 0.2493], ["Pd", "4e", 0.5, 0.2499, 0.5851], ["Pd", "8f", 0.2459, 0.2476, 0.4187], ["Pt", "2b", 0.5, 0, 0.3345], ["Bi", "2b", 0.5, 0, 0.8346]], "relaxed_in": "r²SCAN", "starting_structure": "a calculated one from the Alexandria database"}, "values": {"mean_charges_e": {"Pd": -0.03, "Pt": -0.37, "Bi": 0.84}, "charges_of_unlike_sites_e": {"Pd1": -0.02, "Pd2": -0.02, "Pd3": -0.06, "Pd4": 0.0, "Pd5": 0.0, "Pd6": -0.08, "Pd7": -0.04}, "mean_basin_volumes_Å3": {"Pd": 15.3, "Pt": 17.5, "Bi": 16.8}}, "ground_state": {"method": "r²SCAN", "program": "our DFT code", "energy_above_hull_meV_per_atom": 40, "magnetic_order": "ferromagnetic", "kind_of_order_is_decided_in_this_method": false}, "notes_on_the_results": {"notes": ["The remaining notes are on the crystal's structure and ground state.", "The magnetic order is undecided, since the lowest states are too close to rank with confidence. DFT often gives a metal weak moments that the real one lacks, so this one's may not be real."]}, "run_times": {"this_property": ["Our DFT code, r²SCAN single point with Bader charges (16 atoms, 960 k-points, spin-polarised): 5.2 min on 16 vCPUs (Intel Xeon)."]}}